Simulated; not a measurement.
{"formula": "SrCF", "space_group": "C2/m", "property": "Seebeck coefficient against doping and temperature", "of": {"carriers": "holes"}, "method": {"name": "Boltzmann equation at a constant relaxation time, on r²SCAN's bands with spin–orbit coupling", "program": "The DFT code and BoltzTraP2 26.3.1", "known_error": "In our only tests with gaps over 1 eV in r²SCAN, on three oxides and TiCoSb, whose gaps reach 2.2 eV, it fell short of all 14 measured coefficients, typically by a third."}, "notes": ["BoltzTraP2 interpolated the bands from 289 k-points that symmetry leaves distinct, and misses further points near the edges by about 1 meV.", "Each mass is that of one parabolic band with as many holes and the same conductivity or Seebeck coefficient.", "The values without an axis are for grains of all orientations side by side. In so low a symmetry the axes are the conductivity's principal ones, which are found anew at each doping and temperature.", "While one sign of carrier conducts, the coefficient depends on how the relaxation time changes with energy, and not on its length. The second set of values has scattering in proportion to the density of states, which in doped crystals missed measurements by more, nearly always falling short, and sometimes had the wrong sign.", "Doping only moves the Fermi level in the static crystal's bands, which is crude at 10²¹ per cm³. Phonon drag and polarons are left out, and whether the crystal can be so doped or so heated isn't calculated.", "The remaining notes are on the crystal's structure and ground state.", "The gap in r²SCAN is typically 20 to 30% too narrow, by our tests."], "caution": "Some of these results are doubtful; see the notes after them.", "structure": {"cell": {"a": 7.198, "b": 4.097, "c": 7.235, "beta": 95.52}, "sites": [["Sr", "4i", 0.1469, 0, 0.2676], ["C", "4i", 0.453, 0, 0.0682], ["F", "4i", 0.1775, 0, 0.613]], "relaxed_in": "r²SCAN", "starting_structure": "a calculated one from the Alexandria database"}, "values": {"net_doping_per_cm3": [1e+18, 1e+19, 1e+20, 1e+21], "seebeck_coefficient_microvolt_per_K": {"300 K": [800, 602, 404, 207], "600 K": [850, 652, 453, 254], "900 K": [867, 669, 470, 270]}, "seebeck_coefficient_with_scattering_by_density_of_states_microvolt_per_K": {"300 K": [778, 580, 382, 191], "600 K": [864, 666, 468, 273], "900 K": [908, 710, 512, 315]}, "seebeck_coefficient_by_axis_microvolt_per_K": {"best conducting": {"300 K": [820, 622, 424, 226], "600 K": [864, 666, 467, 267], "900 K": [877, 678, 480, 279]}, "second": {"300 K": [783, 584, 386, 188], "600 K": [828, 630, 432, 232], "900 K": [850, 652, 453, 253]}, "third": {"300 K": [737, 539, 341, 146], "600 K": [801, 602, 404, 207], "900 K": [828, 630, 432, 233]}}, "conductivity_over_relaxation_time_1e18_per_ohm_m_s": {"300 K": [0.0019, 0.019, 0.19, 1.9], "600 K": [0.0017, 0.017, 0.17, 1.6], "900 K": [0.0015, 0.015, 0.15, 1.4]}, "conductivity_over_relaxation_time_by_axis_1e18_per_ohm_m_s": {"best conducting": {"300 K": [0.0032, 0.032, 0.33, 3.3], "600 K": [0.0033, 0.033, 0.33, 3.3], "900 K": [0.003, 0.03, 0.3, 3.0]}, "second": {"300 K": [0.002, 0.02, 0.2, 1.9], "600 K": [0.0015, 0.015, 0.15, 1.4], "900 K": [0.0012, 0.012, 0.12, 1.1]}, "third": {"300 K": [0.0005, 0.005, 0.049, 0.4], "600 K": [0.00028, 0.0028, 0.027, 0.25], "900 K": [0.0002, 0.002, 0.019, 0.18]}}, "fermi_level_below_the_valence_band_top_eV": {"300 K": [-0.18, -0.12, -0.06, 0.0], "600 K": [-0.41, -0.29, -0.17, -0.05], "900 K": [-0.65, -0.47, -0.3, -0.11]}, "conductivity_mass_in_electron_masses": {"300 K": [15, 15, 15, 15], "600 K": [17, 17, 17, 17], "900 K": [19, 19, 19, 20]}, "seebeck_mass_in_electron_masses": {"300 K": [11, 11, 11, 10], "600 K": [7.9, 7.9, 7.9, 7.6], "900 K": [6.0, 6.0, 6.0, 5.8]}, "highest_power_factor_over_relaxation_time_1e10_W_per_m_K2_s": {"300 K": 8.1, "600 K": 11, "900 K": 10}, "doping_at_that_power_factor_per_cm3": {"300 K": 1e+21, "600 K": 1e+21, "900 K": 1e+21}, "seebeck_coefficient_at_that_power_factor_microvolt_per_K": {"300 K": 207, "600 K": 254, "900 K": 270}, "gap_of_these_bands_eV": 3.97}, "ground_state": {"method": "r²SCAN", "program": "dft", "energy_above_hull_meV_per_atom": 16, "magnetic_order": "none"}, "notes_on_the_results": {"notes": ["The holes are so heavy that they may hop rather than move in bands, which the calculation assumes.", "The bands have a gap of 3.97 eV, against a gap of 3.97 eV without spin–orbit coupling.", "Within 0.3 eV of their top, the valence bands have maxima at the zone-boundary point k = (1, 0, −0.5) (one valley). Here k is in the reciprocal axes of the conventional cell. Valleys with a barrier of under 15 meV between them count as one.", "The highest power factor is sought among the dopings of 10¹⁷ to 10²¹ per cm³ that give the coefficient the carriers' own sign, and leave the Fermi level within 0.5 eV of the gap. At 300, 600 and 900 K it is still rising at one of those limits."]}, "run_times": {"this_property": ["r²SCAN+SOC single point with band energies, 3 runs (6 atoms, 96 k-points): from 5 s (bands at 32 k-points) to 13 s (bands at 182 k-points) on 16 vCPUs (AMD EPYC), summing to 28 s.", "BoltzTraP2, band interpolation and Boltzmann transport (6 atoms, 5 bands, 289 irreducible k-points): 11 s on 4 vCPUs (AMD EPYC).", "BoltzTraP2, band interpolation and search for valleys (6 atoms, 5 bands, 289 irreducible k-points): 6 s on 4 vCPUs (AMD EPYC).", "Together these used 8.6 vCPU-minutes."]}}